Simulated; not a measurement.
{"formula": "CaYNi", "space_group": "Cmcm", "property": "plasma frequency and Fermi velocity", "method": {"name": "r²SCAN", "program": "The DFT code and BoltzTraP2 26.3.1", "known_error": "In our tests on 28 metals, its plasma frequencies missed the measured ones by 13% in the median and were mostly too high, most of all in the magnets Fe and FeSn, at 1.7 and 2.6 times the measured."}, "notes": ["BoltzTraP2 interpolated the bands from 585 irreducible k-points. The sums over the Fermi surface are at 300 K, without spin–orbit coupling. The plasma frequency is Drude's, unscreened. All electrons are taken to have one mean free path λ, which isn't calculated. Correlations that make electrons heavier are left out."], "structure": {"cell": {"a": 3.797, "b": 21.712, "c": 3.962}, "sites": [["Ca", "4c", 0, 0.1849, 0.25], ["Y", "4c", 0, 0.4327, 0.25], ["Ni", "4c", 0, 0.034, 0.25]], "relaxed_in": "r²SCAN", "starting_structure": "a calculated one from the Alexandria database"}, "values": {"plasma_frequency_eV": 3.21, "rms_fermi_velocity_1e5_m_per_s": 3.87, "resistivity_times_mean_free_path_1e-16_ohm_m2": 19.6, "lowest_plasma_frequency_eV": 2.64, "highest_plasma_frequency_eV": 3.67, "resistivity_times_mean_free_path_along_best_axis_1e-16_ohm_m2": 16.6, "resistivity_times_mean_free_path_along_worst_axis_1e-16_ohm_m2": 25.7}, "ground_state": {"method": "r²SCAN", "program": "dft", "energy_above_hull_meV_per_atom": 26, "magnetic_order": "none"}, "notes_on_the_results": {"notes": ["The plasma frequency is 3.67 eV along c, 3.24 along a and 2.64 along b, with a root mean square of 3.21. On their own k-mesh, these sums have 0.72 states per eV and atom at the Fermi level.", "The resistivity times λ is 16.6 × 10⁻¹⁶ Ω m² along c, 18.7 along a and 25.7 along b, with a harmonic mean of 19.6."]}, "run_times": {"this_property": ["r²SCAN single point with band energies (6 atoms, 384 k-points, bands at 96 k-points): 24 s on 4 vCPUs (AMD EPYC).", "r²SCAN single point with band energies, 4 runs (6 atoms, 384 k-points): from 9 s (bands at 258 k-points) to 17 s (bands at 320 k-points) on 16 vCPUs (AMD EPYC), summing to 54 s.", "BoltzTraP2, band interpolation and Boltzmann transport, 3 runs (6 atoms, 6 bands): from 4 s (96 irreducible k-points) to 4 s (585 irreducible k-points) on 4 vCPUs (AMD EPYC), summing to 12 s.", "Together these used 17 vCPU-minutes."]}}